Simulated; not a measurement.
{"formula": "CaLaAu2", "space_group": "Fm-3m", "property": "Mössbauer parameters", "of": {"nucleus": "197Au"}, "method": {"name": "r²SCAN", "program": "dft", "known_error": "In our tests on ten salts, and no alloy, its splittings missed the measured ones by 0.4 mm/s on average, and by as much where they were small."}, "notes": ["The parameters are for atoms at rest. They are calculated with harder PAW data than usual. Velocities are for the γ ray of 77.3 keV.", "The line was fitted to shifts from −1.47 to +2.45 mm/s, so one outside that range may be further off.", "The values leave out spin–orbit coupling."], "structure": {"cell": {"a": 7.388}, "sites": [["Ca", "4a", 0, 0, 0], ["La", "4b", 0.5, 0.5, 0.5], ["Au", "8c", 0.25, 0.25, 0.25]], "relaxed_in": "r²SCAN", "starting_structure": "a calculated one from the Alexandria database"}, "values": {"sites": {"Au": {"isomer_shift_mm_per_s": null, "quadrupole_splitting_mm_per_s": 0}}}, "ground_state": {"method": "r²SCAN", "program": "dft", "energy_above_hull_meV_per_atom": 17, "magnetic_order": "none"}, "notes_on_the_results": {"notes": ["At Au the isomer shift comes out as +6.74 mm/s.", "By Löwdin's projections, Au's d orbitals hold 9.64 electrons. These counts move charge from anions to cations, so they compare only between sites with like neighbours, and to about 0.03 electron.", "The isomer shift is against a source in Pt, from the density at the nucleus by a straight line that is fitted to the measured shifts of 12 sites. It misses those by nearly a fifth of their range, so the shift isn't given as a value.", "The remaining notes are on the crystal's structure and ground state.", "The crystal lies 17 meV per atom above another structure of this formula, one built by analogy with a form of LaEuAu₂, in space group P2_1/m."]}, "run_times": {"this_property": ["r²SCAN single point with electric field gradients, 2 runs (4 atoms, 800 eV cutoff): 32 s (16×16×16 k-mesh) and 77 s (22×22×22 k-mesh) on 4 vCPUs (AMD EPYC).", "r²SCAN single point (4 atoms, 13×13×13 k-mesh): 9 s on 4 vCPUs (AMD EPYC).", "Together these used 7.9 vCPU-minutes."]}}